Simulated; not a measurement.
{"formula": "Ca3AsN", "space_group": "Pm-3m", "property": "lattice thermal conductivity", "of": {"temperature_K": 300}, "method": {"name": "harmonic phonons by finite displacements in r²SCAN", "program": "Our DFT code for the forces and phonopy 4.13 for the interpolation, with our own scripts for the force constants and sums", "known_error": "In our tests of r²SCAN, 11 of 136 crystals with a measured structure had an imaginary mode, and in 7 crystals whose lowest mode was at 20i to 73i cm⁻¹, VASP's lay within 9 cm⁻¹ of it."}, "notes": ["The remaining notes are on the crystal's structure and ground state.", "A real form can lie above another if it is made at high pressure or temperature. DFT can also misrank two forms, as r²SCAN puts rutile above anatase, and hcp Co above bcc."], "caution": "Some of these results are doubtful; see the notes after them.", "structure": {"cell": {"a": 4.738}, "sites": [["Ca", "3c", 0, 0.5, 0.5], ["As", "1a", 0, 0, 0], ["N", "1b", 0.5, 0.5, 0.5]], "relaxed_in": "r²SCAN", "starting_structure": "a calculated one from the Materials Project"}, "values": {"conductivity_W_per_m_K": null}, "ground_state": {"method": "r²SCAN", "program": "our DFT code", "energy_above_hull_meV_per_atom": 6, "magnetic_order": "none"}, "notes_on_the_results": {"notes": ["No conductivity was calculated, since the Boltzmann equation needs every phonon to be real.", "There are imaginary modes at 2 of the 6 wavevectors that were calculated. The lowest calculated mode is 54i cm⁻¹ at M. It has 100% of its kinetic energy on Ca. Ca moves furthest. So the crystal would distort at 0 K, unless zero-point motion prevents it. Heat can make such a structure stable, which harmonic phonons can't show.", "The remaining notes are on the crystal's structure and ground state.", "The crystal lies 6 meV per atom above another structure of this formula, a measured one (COD 1005009) in space group Pnma.", "At its size, the gap in r²SCAN is typically 20 to 40% too narrow, by our tests, and can be under half the real one."]}, "run_times": {"this_property": ["Our DFT code, r²SCAN single point, 10 runs: from 7 s (5 atoms, 256 k-points) to 30 s (10 atoms, 128 k-points) on 4 vCPUs (AMD EPYC), summing to 3.9 min.", "Our DFT code, r²SCAN single point, 6 runs (20 atoms, 64 k-points): 14 to 22 s each on 16 vCPUs (AMD EPYC), summing to 1.9 min.", "Our DFT code, r²SCAN DFPT permittivity and Born charges with their ground state (5 atoms, 256 k-points, further k-points of its own for the field's response): 22 s on 4 vCPUs (AMD EPYC).", "phonopy, phonon spectrum and thermal properties from given force constants (5 atoms): 2 s on 4 vCPUs (AMD EPYC).", "phonopy, phonon density of states from given force constants (5 atoms): 3 s on 4 vCPUs (AMD EPYC).", "Together these used 48 vCPU-minutes."]}}